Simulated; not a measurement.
{"formula": "EuO", "space_group": "Fm-3m", "property": "sound speeds, the Debye temperature, and rough estimates of the thermal conductivity", "method": {"name": "Christoffel's equation for sound, starting from the crystal as relaxed in PBEsol", "program": "dft", "run_in": "PBEsol", "by_quantity": ["Debye temperature, longitudinal speed of sound, transverse speed of sound: PBEsol, from the elastic constants"], "in_general": "The elastic constants, from strained cells in the ground state's own method, give the speeds and the Debye temperature. Cahill's model gives the conductivity of a glass, and Slack's formula a rough one for the crystal, with no scattering calculated and the anharmonicity guessed from Poisson's ratio. In our test on 51 measured crystals, with r²SCAN's elastic constants, Slack's was typically off by a factor of 2.6, either way. The ground state's own program gives the stresses. Our own scripts fit the elastic constants to them, and apply the published formulas.", "caveats": ["The ground state's runs didn't search the filling of the open d or f shell, so a state of lower energy, perhaps with a gap, may have been missed."]}, "values": {"longitudinal_sound_speed_of_a_polycrystal_in_km/s": 4.77, "shear_sound_speed_of_a_polycrystal_in_km/s": 2.8, "Debye_mean_of_the_sound_speeds_in_km/s": 3.08, "highest_sound_speed_in_any_direction_in_km/s": 5.12, "lowest_sound_speed_in_any_direction_in_km/s": 2.54, "acoustic_impedance_of_a_polycrystal_in_MRayl": 43.4, "Debye_temperature_from_the_elastic_constants_in_K": 370, "least_lattice_thermal_conductivity_at_300_K_by_Cahill's_model_in_W/(m_K)": 0.85, "lattice_thermal_conductivity_at_300_K_by_Slack's_formula_in_W/(m_K)": null}, "structure": {"cell": {"a": 4.967}, "sites": [["Eu", "4a", 0, 0, 0], ["O", "4b", 0.5, 0.5, 0.5]], "relaxed_in": "PBEsol", "starting_structure": "a measured one from the Crystallography Open Database"}, "notes_on_the_results": {"notes": ["Sound, from the elastic constants by the DFT code's PBEsol: in a polycrystal 4.77 km/s lengthwise and 2.80 in shear, from a bulk modulus of 112 GPa, a shear modulus of 71.2 GPa and a density of 9.11 g/cm³. Its acoustic impedance is 43.4 MRayl.", "The three waves' speeds in km/s are 5.12, 2.54 and 2.54 along a. Over all directions they range from 2.54 to 5.12.", "Debye temperature: 370 K, from a mean speed of 3.08 km/s, which is over the single crystal's directions and weights the slowest waves most.", "Cahill's model gives 0.85 W/(m K) at 300 K for the conductivity that its lattice would have as a glass, which is roughly the least that it could have.", "In PBEsol it is a metal, whose electrons carry and scatter heat, so Slack's estimate is left out."]}, "run_times": {"this_calculation": ["PBEsol relaxation in a fixed cell for the elastic constants, 2 runs (2 atoms, 23×23×23 k-mesh, spin-polarised, 1 step): 14 to 33 s each on 16 vCPUs (Intel Xeon).", "PBEsol relaxation in a fixed cell for the elastic constants (2 atoms, 23×23×23 k-mesh, spin-polarised, 1 step): 11 s on 4 vCPUs (Intel Xeon).", "Together these used 13 vCPU-minutes."]}}